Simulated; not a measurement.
{"formula": "Ca3Si2O6(OH)2·2H2O", "space_group": "Cc", "property": "infrared spectrum", "method": {"name": "r²SCAN, from the harmonic vibrations at Γ and the Born charges", "program": "dft", "known_error": "In our tests of r²SCAN on 200 measured infrared and Raman lines of 41 crystals, half of the frequencies were within 1.6% and nine in ten within 7%, soft ones worst, but no intensity was compared with a measurement."}, "notes": ["By symmetry, the optical modes are 61A′ + 62A″, seen in both Raman and infrared spectra.", "Only a few kinds of bond are examined in naming a mode's motion, so it may also stretch others.", "The lines are at their harmonic, transverse frequencies. Stability away from Γ wasn't calculated. Intensities are areas, averaged over directions and for a mole of the formula as it's written. A relative one has the largest as 100. Brackets give the direction of the field that is absorbed. Only the main shares of the kinetic energy are given.", "The remaining notes are on the crystal's structure and ground state.", "The gap in r²SCAN is typically 20 to 30% too narrow, by our tests."], "caution": "Some of these results are doubtful; see the notes after them.", "structure": {"cell": {"a": 16.212, "b": 5.627, "c": 11.612, "beta": 126.37}, "sites": [["Ca", "4a", 0, 0.2004, 0], ["Ca", "4a", 0.1187, 0.2195, 0.8212], ["Ca", "4a", 0.1836, 0.2878, 0.5786], ["H", "4a", 0.2979, 0.3002, 0.1577], ["H", "4a", 0.3233, 0.1554, 0.5223], ["H", "4a", 0.3267, 0.3665, 0.054], ["H", "4a", 0.3496, 0.0225, 0.7887], ["H", "4a", 0.4063, 0.262, 0.9522], ["H", "4a", 0.4375, 0.112, 0.0852], ["Si", "4a", 0.2222, 0.2314, 0.2888], ["Si", "4a", 0.4738, 0.1974, 0.7893], ["O", "4a", 0.0345, 0.0597, 0.3691], ["O", "4a", 0.0439, 0.4772, 0.8938], ["O", "4a", 0.1499, 0.0151, 0.1834], ["O", "4a", 0.1623, 0.4801, 0.2268], ["O", "4a", 0.2459, 0.1555, 0.4454], ["O", "4a", 0.2678, 0.3591, 0.0575], ["O", "4a", 0.3308, 0.2315, 0.3107], ["O", "4a", 0.3644, 0.1945, 0.7764], ["O", "4a", 0.4368, 0.2813, 0.0546], ["O", "4a", 0.4414, 0.159, 0.6293]], "relaxed_in": "r²SCAN", "starting_structure": "a calculated one from the Materials Project"}, "values": {"infrared_active_lines": 123, "strongest_line_cm-1": 2812, "its_intensity_km_per_mol": 3463, "total_intensity_km_per_mol": 24411, "highest_polar_longitudinal_frequency_cm-1": 3469, "lines": [{"frequency_cm-1": 54, "symmetry": "A′ (⊥ b)", "relative_intensity": 0, "raman_active": true, "kinetic_energy": "O 55%, Ca 31%"}, {"frequency_cm-1": 79, "symmetry": "A″ (∥ b)", "relative_intensity": 0, "raman_active": true, "kinetic_energy": "O 61%, Ca 32%"}, {"frequency_cm-1": 90, "symmetry": "A″ (∥ b)", "relative_intensity": 0, "raman_active": true, "kinetic_energy": "Ca 55%, O 38%"}, {"frequency_cm-1": 104, "symmetry": "A′ (⊥ b)", "relative_intensity": 0, "raman_active": true, "kinetic_energy": "O 66%, Ca 23%"}, {"frequency_cm-1": 121, "symmetry": "A′ (⊥ b)", "relative_intensity": 0, "raman_active": true, "kinetic_energy": "Ca 47%, O 45%"}, {"frequency_cm-1": 124, "symmetry": "A″ (∥ b)", "relative_intensity": 0, "raman_active": true, "kinetic_energy": "O 66%, Ca 23%"}, {"frequency_cm-1": 126, "symmetry": "A′ (⊥ b)", "relative_intensity": 1, "raman_active": true, "kinetic_energy": "Ca 58%, O 37%"}, {"frequency_cm-1": 132, "symmetry": "A′ (⊥ b)", "relative_intensity": 2, "raman_active": true, "kinetic_energy": "O 60%, Ca 33%"}, {"frequency_cm-1": 132, "symmetry": "A″ (∥ b)", "relative_intensity": 0, "raman_active": true, "kinetic_energy": "O 56%, Ca 29%"}, {"frequency_cm-1": 139, "symmetry": "A″ (∥ b)", "relative_intensity": 0, "raman_active": true, "kinetic_energy": "O 64%, Ca 27%"}, {"frequency_cm-1": 146, "symmetry": "A″ (∥ b)", "relative_intensity": 0, "raman_active": true, "kinetic_energy": "O 64%, Ca 24%"}, {"frequency_cm-1": 148, "symmetry": "A′ (⊥ b)", "relative_intensity": 2, "raman_active": true, "kinetic_energy": "O 69%, Ca 23%"}, {"frequency_cm-1": 156, "symmetry": "A″ (∥ b)", "relative_intensity": 0, "raman_active": true, "kinetic_energy": "O 69%, Ca 21%"}, {"frequency_cm-1": 163, "symmetry": "A′ (⊥ b)", "relative_intensity": 1, "raman_active": true, "kinetic_energy": "O 72%, Ca 18%"}, {"frequency_cm-1": 165, "symmetry": "A″ (∥ b)", "relative_intensity": 0, "raman_active": true, "kinetic_energy": "O 65%, Ca 28%"}, {"frequency_cm-1": 174, "symmetry": "A′ (⊥ b)", "relative_intensity": 0, "raman_active": true, "kinetic_energy": "O 63%, Ca 29%"}, {"frequency_cm-1": 176, "symmetry": "A″ (∥ b)", "relative_intensity": 0, "raman_active": true, "kinetic_energy": "Ca 58%, O 39%"}, {"frequency_cm-1": 177, "symmetry": "A′ (⊥ b)", "relative_intensity": 0, "raman_active": true, "kinetic_energy": "Ca 67%, O 24%"}, {"frequency_cm-1": 180, "symmetry": "A′ (⊥ b)", "relative_intensity": 0, "raman_active": true, "kinetic_energy": "O 71%, Ca 21%"}, {"frequency_cm-1": 182, "symmetry": "A″ (∥ b)", "relative_intensity": 0, "raman_active": true, "kinetic_energy": "O 72%, Ca 20%"}, {"frequency_cm-1": 194, "symmetry": "A″ (∥ b)", "relative_intensity": 0, "raman_active": true, "kinetic_energy": "O 47%, Ca 46%"}, {"frequency_cm-1": 195, "symmetry": "A′ (⊥ b)", "relative_intensity": 0, "raman_active": true, "kinetic_energy": "O 54%, Ca 36%"}, {"frequency_cm-1": 205, "symmetry": "A′ (⊥ b)", "relative_intensity": 1, "raman_active": true, "kinetic_energy": "O 63%, Ca 26%"}, {"frequency_cm-1": 212, "symmetry": "A″ (∥ b)", "relative_intensity": 0, "raman_active": true, "kinetic_energy": "O 75%"}, {"frequency_cm-1": 220, "symmetry": "A″ (∥ b)", "relative_intensity": 0, "raman_active": true, "kinetic_energy": "O 49%, Ca 35%"}, {"frequency_cm-1": 226, "symmetry": "A′ (⊥ b)", "relative_intensity": 0, "raman_active": true, "kinetic_energy": "O 64%, Ca 28%"}, {"frequency_cm-1": 227, "symmetry": "A″ (∥ b)", "relative_intensity": 1, "raman_active": true, "kinetic_energy": "Ca 80%, O 18%"}, {"frequency_cm-1": 232, "symmetry": "A″ (∥ b)", "relative_intensity": 1, "raman_active": true, "kinetic_energy": "O 73%, Ca 20%"}, {"frequency_cm-1": 239, "symmetry": "A″ (∥ b)", "relative_intensity": 4, "raman_active": true, "kinetic_energy": "O 51%, Ca 32%, Si 15%"}, {"frequency_cm-1": 239, "symmetry": "A′ (⊥ b)", "relative_intensity": 1, "raman_active": true, "kinetic_energy": "O 68%, Ca 21%"}, {"frequency_cm-1": 247, "symmetry": "A′ (⊥ b)", "relative_intensity": 5, "raman_active": true, "kinetic_energy": "Ca 46%, O 46%"}, {"frequency_cm-1": 247, "symmetry": "A″ (∥ b)", "relative_intensity": 2, "raman_active": true, "kinetic_energy": "O 52%, Ca 38%"}, {"frequency_cm-1": 251, "symmetry": "A′ (⊥ b)", "relative_intensity": 1, "raman_active": true, "kinetic_energy": "O 65%, Ca 26%"}, {"frequency_cm-1": 257, "symmetry": "A′ (⊥ b)", "relative_intensity": 3, "raman_active": true, "kinetic_energy": "O 47%, Ca 35%, Si 16%"}, {"frequency_cm-1": 259, "symmetry": "A″ (∥ b)", "relative_intensity": 0, "raman_active": true, "kinetic_energy": "O 54%, Ca 40%"}, {"frequency_cm-1": 264, "symmetry": "A″ (∥ b)", "relative_intensity": 3, "raman_active": true, "kinetic_energy": "O 50%, Ca 40%"}, {"frequency_cm-1": 264, "symmetry": "A′ (⊥ b)", "relative_intensity": 1, "raman_active": true, "kinetic_energy": "O 56%, Ca 35%"}, {"frequency_cm-1": 270, "symmetry": "A″ (∥ b)", "relative_intensity": 0, "raman_active": true, "kinetic_energy": "O 68%, Ca 23%"}, {"frequency_cm-1": 281, "symmetry": "A′ (⊥ b)", "relative_intensity": 7, "raman_active": true, "kinetic_energy": "Ca 51%, O 44%"}, {"frequency_cm-1": 287, "symmetry": "A″ (∥ b)", "relative_intensity": 4, "raman_active": true, "kinetic_energy": "O 66%, Si 19%"}, {"frequency_cm-1": 288, "symmetry": "A′ (⊥ b)", "relative_intensity": 2, "raman_active": true, "kinetic_energy": "Ca 48%, O 47%"}, {"frequency_cm-1": 292, "symmetry": "A″ (∥ b)", "relative_intensity": 0, "raman_active": true, "kinetic_energy": "O 72%, Ca 19%"}, {"frequency_cm-1": 294, "symmetry": "A′ (⊥ b)", "relative_intensity": 5, "raman_active": true, "kinetic_energy": "O 73%"}, {"frequency_cm-1": 298, "symmetry": "A′ (⊥ b)", "relative_intensity": 1, "raman_active": true, "kinetic_energy": "O 72%, Ca 17%"}, {"frequency_cm-1": 301, "symmetry": "A″ (∥ b)", "relative_intensity": 0, "raman_active": true, "kinetic_energy": "O 48%, Ca 42%"}, {"frequency_cm-1": 312, "symmetry": "A′ (⊥ b)", "relative_intensity": 1, "raman_active": true, "kinetic_energy": "O 74%, Ca 19%"}, {"frequency_cm-1": 315, "symmetry": "A″ (∥ b)", "relative_intensity": 2, "raman_active": true, "kinetic_energy": "O 51%, Ca 38%"}, {"frequency_cm-1": 323, "symmetry": "A′ (⊥ b)", "relative_intensity": 5, "raman_active": true, "kinetic_energy": "O 47%, Ca 43%"}, {"frequency_cm-1": 327, "symmetry": "A″ (∥ b)", "relative_intensity": 0, "raman_active": true, "kinetic_energy": "O 58%, Ca 27%"}, {"frequency_cm-1": 342, "symmetry": "A″ (∥ b)", "relative_intensity": 0, "raman_active": true, "kinetic_energy": "O 84%"}, {"frequency_cm-1": 354, "symmetry": "A′ (⊥ b)", "relative_intensity": 4, "raman_active": true, "kinetic_energy": "O 82%"}, {"frequency_cm-1": 373, "symmetry": "A″ (∥ b)", "relative_intensity": 0, "raman_active": true, "kinetic_energy": "O 92%", "motion": "bends HSiO₄ groups"}, {"frequency_cm-1": 377, "symmetry": "A′ (⊥ b)", "relative_intensity": 0, "raman_active": true, "kinetic_energy": "O 95%", "motion": "bends HSiO₄ groups"}, {"frequency_cm-1": 392, "symmetry": "A′ (⊥ b)", "relative_intensity": 1, "raman_active": true, "kinetic_energy": "O 90%", "motion": "bends HSiO₄ groups"}, {"frequency_cm-1": 394, "symmetry": "A″ (∥ b)", "relative_intensity": 0, "raman_active": true, "kinetic_energy": "O 88%", "motion": "bends HSiO₄ groups"}, {"frequency_cm-1": 400, "symmetry": "A″ (∥ b)", "relative_intensity": 2, "raman_active": true, "kinetic_energy": "O 89%", "motion": "bends HSiO₄ groups"}, {"frequency_cm-1": 402, "symmetry": "A′ (⊥ b)", "relative_intensity": 0, "raman_active": true, "kinetic_energy": "O 91%", "motion": "bends HSiO₄ groups"}, {"frequency_cm-1": 420, "symmetry": "A′ (⊥ b)", "relative_intensity": 3, "raman_active": true, "kinetic_energy": "O 89%", "motion": "bends HSiO₄ groups"}, {"frequency_cm-1": 431, "symmetry": "A″ (∥ b)", "relative_intensity": 0, "raman_active": true, "kinetic_energy": "O 90%", "motion": "bends HSiO₄ groups"}, {"frequency_cm-1": 465, "symmetry": "A″ (∥ b)", "relative_intensity": 1, "raman_active": true, "kinetic_energy": "O 67%, Si 27%", "motion": "bends HSiO₄ groups"}, {"frequency_cm-1": 469, "symmetry": "A′ (⊥ b)", "relative_intensity": 2, "raman_active": true, "kinetic_energy": "O 68%, Si 26%", "motion": "bends HSiO₄ groups"}, {"frequency_cm-1": 475, "symmetry": "A″ (∥ b)", "relative_intensity": 2, "raman_active": true, "kinetic_energy": "O 73%, Si 21%", "motion": "bends HSiO₄ groups"}, {"frequency_cm-1": 475, "symmetry": "A′ (⊥ b)", "relative_intensity": 17, "raman_active": true, "kinetic_energy": "O 79%, Si 17%", "motion": "bends HSiO₄ groups"}, {"frequency_cm-1": 493, "symmetry": "A′ (⊥ b)", "relative_intensity": 2, "raman_active": true, "kinetic_energy": "O 80%", "motion": "bends HSiO₄ groups"}, {"frequency_cm-1": 504, "symmetry": "A′ (⊥ b)", "relative_intensity": 10, "raman_active": true, "kinetic_energy": "O 71%, Si 23%", "motion": "bends HSiO₄ groups"}, {"frequency_cm-1": 504, "symmetry": "A″ (∥ b)", "relative_intensity": 0, "raman_active": true, "kinetic_energy": "O 77%, Si 16%", "motion": "bends HSiO₄ groups"}, {"frequency_cm-1": 520, "symmetry": "A″ (∥ b)", "relative_intensity": 0, "raman_active": true, "kinetic_energy": "O 76%, Si 20%", "motion": "bends HSiO₄ groups"}, {"frequency_cm-1": 524, "symmetry": "A′ (⊥ b)", "relative_intensity": 0, "raman_active": true, "kinetic_energy": "O 77%, Si 19%", "motion": "bends HSiO₄ groups"}, {"frequency_cm-1": 528, "symmetry": "A″ (∥ b)", "relative_intensity": 0, "raman_active": true, "kinetic_energy": "O 84%", "motion": "bends HSiO₄ groups"}, {"frequency_cm-1": 535, "symmetry": "A′ (⊥ b)", "relative_intensity": 0, "raman_active": true, "kinetic_energy": "O 81%", "motion": "bends HSiO₄ groups"}, {"frequency_cm-1": 540, "symmetry": "A″ (∥ b)", "relative_intensity": 1, "raman_active": true, "kinetic_energy": "O 85%", "motion": "bends HSiO₄ groups"}, {"frequency_cm-1": 697, "symmetry": "A′ (⊥ b)", "relative_intensity": 0, "raman_active": true, "kinetic_energy": "H 91%", "motion": "turns H₂O groups"}, {"frequency_cm-1": 698, "symmetry": "A″ (∥ b)", "relative_intensity": 5, "raman_active": true, "kinetic_energy": "H 93%", "motion": "turns H₂O groups"}, {"frequency_cm-1": 725, "symmetry": "A′ (⊥ b)", "relative_intensity": 3, "raman_active": true, "kinetic_energy": "H 89%", "motion": "turns H₂O groups"}, {"frequency_cm-1": 730, "symmetry": "A″ (∥ b)", "relative_intensity": 2, "raman_active": true, "kinetic_energy": "H 89%", "motion": "turns H₂O groups"}, {"frequency_cm-1": 777, "symmetry": "A″ (∥ b)", "relative_intensity": 0, "raman_active": true, "kinetic_energy": "O 65%, Si 23%", "motion": "stretches Si–O"}, {"frequency_cm-1": 777, "symmetry": "A′ (⊥ b)", "relative_intensity": 8, "raman_active": true, "kinetic_energy": "O 67%, Si 26%", "motion": "stretches Si–O"}, {"frequency_cm-1": 800, "symmetry": "A′ (⊥ b)", "relative_intensity": 6, "raman_active": true, "kinetic_energy": "O 70%, Si 16%", "motion": "stretches Si–O"}, {"frequency_cm-1": 805, "symmetry": "A″ (∥ b)", "relative_intensity": 0, "raman_active": true, "kinetic_energy": "O 71%, H 17%", "motion": "stretches Si–O"}, {"frequency_cm-1": 836, "symmetry": "A′ (⊥ b)", "relative_intensity": 1, "raman_active": true, "kinetic_energy": "H 75%, O 19%", "motion": "turns H₂O groups"}, {"frequency_cm-1": 840, "symmetry": "A″ (∥ b)", "relative_intensity": 2, "raman_active": true, "kinetic_energy": "H 74%, O 15%", "motion": "turns H₂O groups"}, {"frequency_cm-1": 867, "symmetry": "A′ (⊥ b)", "relative_intensity": 5, "raman_active": true, "kinetic_energy": "H 74%, O 19%", "motion": "turns H₂O groups"}, {"frequency_cm-1": 867, "symmetry": "A″ (∥ b)", "relative_intensity": 0, "raman_active": true, "kinetic_energy": "H 54%, O 37%"}, {"frequency_cm-1": 873, "symmetry": "A′ (⊥ b)", "relative_intensity": 9, "raman_active": true, "kinetic_energy": "O 66%, H 22%", "motion": "stretches Si–O"}, {"frequency_cm-1": 880, "symmetry": "A″ (∥ b)", "relative_intensity": 2, "raman_active": true, "kinetic_energy": "O 52%, H 30%, Si 18%", "motion": "stretches Si–O symmetrically"}, {"frequency_cm-1": 882, "symmetry": "A′ (⊥ b)", "relative_intensity": 12, "raman_active": true, "kinetic_energy": "O 69%, Si 26%", "motion": "stretches Si–O"}, {"frequency_cm-1": 890, "symmetry": "A″ (∥ b)", "relative_intensity": 0, "raman_active": true, "kinetic_energy": "O 62%, Si 23%, H 16%", "motion": "stretches Si–O"}, {"frequency_cm-1": 912, "symmetry": "A′ (⊥ b)", "relative_intensity": 3, "raman_active": true, "kinetic_energy": "O 54%, Si 40%", "motion": "stretches Si–O antisymmetrically"}, {"frequency_cm-1": 912, "symmetry": "A″ (∥ b)", "relative_intensity": 24, "raman_active": true, "kinetic_energy": "O 56%, Si 42%", "motion": "stretches Si–O antisymmetrically"}, {"frequency_cm-1": 922, "symmetry": "A′ (⊥ b)", "relative_intensity": 12, "raman_active": true, "kinetic_energy": "O 50%, Si 37%", "motion": "stretches Si–O antisymmetrically"}, {"frequency_cm-1": 929, "symmetry": "A″ (∥ b)", "relative_intensity": 4, "raman_active": true, "kinetic_energy": "O 54%, Si 37%", "motion": "stretches Si–O antisymmetrically"}, {"frequency_cm-1": 952, "symmetry": "A″ (∥ b)", "relative_intensity": 0, "raman_active": true, "kinetic_energy": "H 67%, O 20%"}, {"frequency_cm-1": 953, "symmetry": "A′ (⊥ b)", "relative_intensity": 8, "raman_active": true, "kinetic_energy": "H 51%, O 28%, Si 21%"}, {"frequency_cm-1": 964, "symmetry": "A′ (⊥ b)", "relative_intensity": 10, "raman_active": true, "kinetic_energy": "H 44%, O 32%, Si 23%"}, {"frequency_cm-1": 967, "symmetry": "A″ (∥ b)", "relative_intensity": 3, "raman_active": true, "kinetic_energy": "H 55%, O 26%, Si 19%"}, {"frequency_cm-1": 971, "symmetry": "A′ (⊥ b)", "relative_intensity": 5, "raman_active": true, "kinetic_energy": "H 67%, O 18%", "motion": "turns H₂O groups"}, {"frequency_cm-1": 976, "symmetry": "A′ (⊥ b)", "relative_intensity": 1, "raman_active": true, "kinetic_energy": "O 46%, Si 36%, H 19%", "motion": "stretches Si–O antisymmetrically"}, {"frequency_cm-1": 978, "symmetry": "A″ (∥ b)", "relative_intensity": 11, "raman_active": true, "kinetic_energy": "H 48%, O 30%, Si 22%"}, {"frequency_cm-1": 1008, "symmetry": "A″ (∥ b)", "relative_intensity": 4, "raman_active": true, "kinetic_energy": "O 46%, Si 37%, H 17%", "motion": "stretches Si–O antisymmetrically"}, {"frequency_cm-1": 1085, "symmetry": "A″ (∥ b)", "relative_intensity": 0, "raman_active": true, "kinetic_energy": "H 95%"}, {"frequency_cm-1": 1085, "symmetry": "A′ (⊥ b)", "relative_intensity": 2, "raman_active": true, "kinetic_energy": "H 95%"}, {"frequency_cm-1": 1123, "symmetry": "A′ (⊥ b)", "relative_intensity": 8, "raman_active": true, "kinetic_energy": "H 97%", "motion": "bends HSiO₄ groups"}, {"frequency_cm-1": 1136, "symmetry": "A″ (∥ b)", "relative_intensity": 0, "raman_active": true, "kinetic_energy": "H 94%", "motion": "bends HSiO₄ groups"}, {"frequency_cm-1": 1317, "symmetry": "A′ (⊥ b)", "relative_intensity": 6, "raman_active": true, "kinetic_energy": "H 94%", "motion": "bends HSiO₄ groups"}, {"frequency_cm-1": 1324, "symmetry": "A″ (∥ b)", "relative_intensity": 0, "raman_active": true, "kinetic_energy": "H 93%", "motion": "bends HSiO₄ groups"}, {"frequency_cm-1": 1340, "symmetry": "A′ (⊥ b)", "relative_intensity": 4, "raman_active": true, "kinetic_energy": "H 94%", "motion": "bends HSiO₄ groups"}, {"frequency_cm-1": 1342, "symmetry": "A″ (∥ b)", "relative_intensity": 0, "raman_active": true, "kinetic_energy": "H 94%", "motion": "bends HSiO₄ groups"}, {"frequency_cm-1": 1711, "symmetry": "A′ (⊥ b)", "relative_intensity": 2, "raman_active": true, "kinetic_energy": "H 95%", "motion": "bends H₂O groups"}, {"frequency_cm-1": 1711, "symmetry": "A″ (∥ b)", "relative_intensity": 0, "raman_active": true, "kinetic_energy": "H 95%", "motion": "bends H₂O groups"}, {"frequency_cm-1": 1739, "symmetry": "A″ (∥ b)", "relative_intensity": 2, "raman_active": true, "kinetic_energy": "H 95%", "motion": "bends H₂O groups"}, {"frequency_cm-1": 1740, "symmetry": "A′ (⊥ b)", "relative_intensity": 2, "raman_active": true, "kinetic_energy": "H 95%", "motion": "bends H₂O groups"}, {"frequency_cm-1": 2509, "symmetry": "A′ (⊥ b)", "relative_intensity": 5, "raman_active": true, "kinetic_energy": "H 92%", "motion": "stretches O–H"}, {"frequency_cm-1": 2513, "symmetry": "A″ (∥ b)", "relative_intensity": 64, "raman_active": true, "kinetic_energy": "H 92%", "motion": "stretches O–H"}, {"frequency_cm-1": 2619, "symmetry": "A′ (⊥ b)", "relative_intensity": 79, "raman_active": true, "kinetic_energy": "H 93%", "motion": "stretches O–H"}, {"frequency_cm-1": 2625, "symmetry": "A″ (∥ b)", "relative_intensity": 19, "raman_active": true, "kinetic_energy": "H 93%", "motion": "stretches O–H"}, {"frequency_cm-1": 2799, "symmetry": "A′ (⊥ b)", "relative_intensity": 23, "raman_active": true, "kinetic_energy": "H 93%", "motion": "stretches O–H"}, {"frequency_cm-1": 2811, "symmetry": "A″ (∥ b)", "relative_intensity": 36, "raman_active": true, "kinetic_energy": "H 93%", "motion": "stretches O–H"}, {"frequency_cm-1": 2812, "symmetry": "A′ (⊥ b)", "relative_intensity": 100, "raman_active": true, "kinetic_energy": "H 93%", "motion": "stretches O–H"}, {"frequency_cm-1": 2845, "symmetry": "A″ (∥ b)", "relative_intensity": 22, "raman_active": true, "kinetic_energy": "H 93%", "motion": "stretches O–H"}, {"frequency_cm-1": 3309, "symmetry": "A′ (⊥ b)", "relative_intensity": 43, "raman_active": true, "kinetic_energy": "H 94%", "motion": "stretches O–H"}, {"frequency_cm-1": 3322, "symmetry": "A″ (∥ b)", "relative_intensity": 0, "raman_active": true, "kinetic_energy": "H 94%", "motion": "stretches O–H"}, {"frequency_cm-1": 3456, "symmetry": "A′ (⊥ b)", "relative_intensity": 27, "raman_active": true, "kinetic_energy": "H 94%", "motion": "stretches O–H"}, {"frequency_cm-1": 3458, "symmetry": "A″ (∥ b)", "relative_intensity": 0, "raman_active": true, "kinetic_energy": "H 94%", "motion": "stretches O–H"}]}, "ground_state": {"method": "r²SCAN", "program": "dft", "energy_above_hull_meV_per_atom": 0, "magnetic_order": "none"}, "notes_on_the_results": {"notes": ["The Born charges, as means over directions and each element's atoms, are 2.38 for Ca, 0.72 for H, 2.94 for Si and −1.73 for O. A line's dipole needn't follow from the mean Born charges, since their principal values run from 0.25 to 1.87 for H and from −2.50 to −1.01 for O.", "A proton lies in a short hydrogen bond, which harmonic vibrations describe poorly."]}, "run_times": {"this_property": ["r²SCAN DFPT Γ-point phonons, permittivity and Born charges with their ground state (42 atoms, 24 k-points, further k-points of its own for the field's response): 3.4 min on 16 vCPUs (Intel Xeon)."]}}